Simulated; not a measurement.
{"formula": "BaSr2Ca2F10", "space_group": "I4/mmm", "property": "refractive index and optical absorption", "method": {"name": "r²SCAN by independent particles, moved to HSE06's gap, without excitons, local fields, phonons or spin–orbit coupling", "program": "dft", "known_error": "In our tests on 54 crystals with direct gaps over 1.2 eV, it missed the refractive index measured below the gap by 3% on average, while Abbe numbers were about a quarter too high, and absorption near the edge was often only half the measured."}, "notes": ["The onsets rest on HSE06's gap, which is too narrow in such halides, and leave out excitons, which lower a real edge and so take back part of that error. In our tests on five, that gap lay from 1.5 eV under the measured edge of absorption to 0.3 above it.", "Coordinates of k are in the reciprocal axes of the conventional cell.", "The remaining notes are on the crystal's structure and ground state.", "The gap of a halide in r²SCAN is typically 25 to 35% too narrow, by our tests."], "values": {"refractive_index_at_long_wavelengths": 1.47, "electronic_permittivity": 2.17, "refractive_index_at_589_nm": 1.48, "birefringence_at_long_wavelengths": 0.003, "birefringence_at_589_nm": 0.004, "abbe_number": 100, "onset_of_direct_absorption_at_1_per_μm_eV": 8.79, "onset_above_band_gap_eV": 0.15, "onset_of_direct_absorption_at_10_per_μm_eV": 9.73, "direct_absorption_at_589_nm_per_μm": 0, "efficiency_of_an_ideal_solar_cell_0.5_μm_thick_by_direct_absorption_percent": 0.0}, "structure": {"cell": {"a": 4.029, "c": 29.048}, "sites": [["Ba", "2a", 0, 0, 0], ["Sr", "4e", 0, 0, 0.3918], ["Ca", "4e", 0, 0, 0.2044], ["F", "4d", 0, 0.5, 0.25], ["F", "8g", 0, 0.5, 0.0576], ["F", "8g", 0, 0.5, 0.1585]], "relaxed_in": "r²SCAN", "starting_structure": "a calculated one, made by putting other elements into a structure from the Materials Project or the Crystallography Open Database and relaxing it with the learned potential PET-OMat"}, "ground_state": {"method": "r²SCAN", "program": "dft", "energy_above_hull_meV_per_atom": 32, "magnetic_order": "none"}, "notes_on_the_results": {"notes": ["Every transition is moved up by 1.46 eV, which makes the least direct gap 8.68 eV, as in HSE06. The band gap in HSE06 is 8.63 eV, and without phonons nothing is absorbed between the two.", "The transition across r²SCAN's least direct gap, at the zone-boundary point k = (0, 0, 1), is forbidden or nearly so: its Kane energy 2|p|²/m is under 0.01 eV. The first transition at that point whose mean Kane energy is 1 eV or more lies 0.14 eV higher.", "The polarisations' onsets lie close together: their spread, from where one reaches 1 per μm to where all do, is 0.01 eV.", "Up to 16 eV, the mean ε₂, smoothed, has peaks of 3.5 at 12.4 eV and 1.7 at 15.4 eV."]}, "run_times": {"this_property": ["HSE06 single point with band energies (15 atoms, 25 k-points, bands at 5 k-points): 18 s on 16 vCPUs (AMD EPYC).", "r²SCAN single point with independent-particle optics, 2 runs (15 atoms, 81 k-points): 16 s (1 k-point for the optics, 62 empty bands) and 3.4 min (81 empty bands) on 4 vCPUs (AMD EPYC).", "Together these used 19 vCPU-minutes."]}}